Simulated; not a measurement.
{"formula": "CmAsS", "space_group": "P2_1/m", "property": "relaxed structure and formation energy", "method": {"name": "r²SCAN", "program": "dft", "known_error": "On compounds of Pa to Cm in our tests, with or without rVV10, it missed over 50 measured formation enthalpies by 0.07 to 0.08 eV per atom and 147 volumes by 2.2% on average."}, "notes": ["DFT took every step of the relaxation. No distortion of lower symmetry was looked for, except any that an order of spins or orbitals brings, so the crystal may be unstable against one.", "The values with spin–orbit coupling rest on a further run, with no atom moved and the spins started along c. All the others leave it out. With Pa to Cm we haven't tested the coupling's effect on the formation energy against measurement, and it can differ much between functionals and between programs.", "The hull is built from a list of measured and predicted phases of these elements, in the same method. Most of those were relaxed by a learned potential and then loosely by DFT, which in a few left the potential's cell as it was.", "In our tests the cohesive energies of Th to Cm missed by up to 1 eV per atom.", "The density takes Cm's mass number as 247.", "Nearly all the compounds of Cm from which the hull is built are copies of like elements' compounds, so a missing competing phase is likelier than usual.", "Curium has no stable isotope, so this crystal is radioactive.", "r²SCAN can choose the wrong magnetic order in a metal."], "caution": "Some of these results are doubtful; see the notes after them.", "values": {"formation_energy_eV_per_atom": -1.7, "energy_above_hull_meV_per_atom": 0, "cohesive_energy_eV_per_atom": 4.9, "band_gap_eV": 0.0, "states_at_fermi_level_per_eV_per_atom": 0.006, "unenhanced_sommerfeld_coefficient_mJ_per_K2_per_mol_of_atoms": 0.013, "density_g_per_cm3": 8.97, "volume_Å3_per_atom": 21.85, "magnetic_order": "antiferromagnetic", "kind_of_order_is_decided_in_this_method": true, "net_moment_μB_per_formula_unit": 0.0, "formation_energy_with_spin_orbit_eV_per_atom": -1.682, "band_gap_with_spin_orbit_eV": 0.0, "states_at_fermi_level_with_spin_orbit_per_eV_per_atom": 0.003, "dimensions_of_bonding": 3, "is_polar": false, "nearest_neighbours_Å": {"As–As": 2.54, "Cm–S": 2.84}, "neighbours": {"Cm": "5 S (2 at 2.84, 2 at 2.85 and 1 at 2.89 Å) and 4 As (1 at 3.11, 2 at 3.20 and 1 at 3.23 Å)", "As": "4 As (2 at 2.54 and 2 at 2.99 Å, the nearest two 99° apart) and 4 Cm (1 at 3.11, 2 at 3.20 and 1 at 3.23 Å)", "S": "5 Cm (2 at 2.84, 2 at 2.85 and 1 at 2.89 Å)"}, "shortest_distances_of_other_pairs_Å": {"Cm–Cm": 3.87}, "lowest_mixture_of_other_formulas": [{"formula": "Cm2S3", "space_group": "Pnma", "share_of_atoms": 0.556, "formation_energy_eV_per_atom": -2.266, "structure_is_by_analogy": true}, {"formula": "CmAs", "space_group": "Fm-3m", "share_of_atoms": 0.222, "formation_energy_eV_per_atom": -1.618}, {"formula": "As", "share_of_atoms": 0.222}], "energy_above_that_mixture_meV_per_atom": -81}, "structure": {"cell": {"a": 3.933, "b": 3.87, "c": 8.616, "beta": 90.79}, "sites": [["Cm", "2e", 0.2421, 0.25, 0.2917], ["As", "2e", 0.7097, 0.25, 0.0034], ["S", "2e", 0.2529, 0.25, 0.6267]], "relaxed_in": "r²SCAN", "before_relaxation": {"source": "a guess, made by putting other elements into another crystal's structure, with its cell estimated from like compounds, by learned potentials and a fit to DFT's volumes", "space_group": "P4/nmm", "origin_choice": 2, "cell": {"a": 3.9, "c": 8.638}, "sites": [["Cm", "2c", 0.25, 0.25, 0.292], ["As", "2a", 0.75, 0.25, 0], ["S", "2c", 0.25, 0.25, 0.6266]]}}, "notes_on_the_results": {"notes": ["The states at the Fermi level are averaged over about 0.1 eV. The mesh of k-points doesn't resolve so few, so they and the Sommerfeld coefficient are only rough.", "The crystal's relaxation began in space group P4/nmm with 6 atoms in the primitive cell, and didn't keep that symmetry.", "Through its 4 As and 5 S, Cm shares faces with 4 Cm, edges with 8 Cm, and corners with 4 Cm.", "The formation energy is relative to antiferromagnetic distorted double hcp Cm, black As (not its usual form) and orthorhombic S₈.", "Another structure of this formula, one built by analogy with a form of SmAsS, in space group Pnma, lies 2 meV per atom below the crystal, which counts as a tie, and has nearly the same volume.", "It has no gap, as the valence and conduction bands overlap, by at least 0.16 eV.", "With spin–orbit coupling it has no gap, as the valence and conduction bands overlap by at least 0.13 eV. Without it there is none, as they overlap by at least 0.16 eV. The two overlaps come from different k-points, so a change in them needn't all be the coupling's.", "Its bands, in r²SCAN, touch or overlap only slightly, and that functional can close a real gap."]}, "run_times": {"relaxation_and_ground_state": ["r²SCAN single point, 14 runs (spin-polarised): from 22 s (6 atoms, 64 k-points) to 86 s (12 atoms, 72 k-points, light settings) on 4 vCPUs (Intel Xeon), summing to 12 min.", "r²SCAN single point, 3 runs (12 atoms, spin-polarised): from 16 s (192 k-points) to 92 s (336 k-points) on 16 vCPUs, summing to 2.9 min.", "r²SCAN relaxation (6 atoms, 128 k-points, spin-polarised, 6 steps): 1.8 min on 4 vCPUs (Intel Xeon).", "r²SCAN relaxation, 2 runs (12 atoms, spin-polarised): 87 s (150 k-points, 4 steps) and 5.6 min (192 k-points, 13 steps) on 16 vCPUs (Intel Xeon).", "r²SCAN single point with band energies, 3 runs (12 atoms, 192 k-points, spin-polarised): from 26 s (bands at 30 k-points) to 95 s (bands at 158 k-points) on 16 vCPUs (Intel Xeon), summing to 2.9 min.", "r²SCAN single point with density of states (12 atoms, 72 k-points, 576-point k-mesh for the density of states, spin-polarised): 35 s on 16 vCPUs (Intel Xeon).", "r²SCAN+SOC single point with density of states (12 atoms, 72 k-points, 576-point k-mesh for the density of states): 7.1 min on 16 vCPUs (Intel Xeon).", "r²SCAN+SOC single point with band energies (12 atoms, 72 k-points, bands at 16 k-points): 4.8 min on 16 vCPUs (Intel Xeon).", "Together these used 7.7 vCPU-hours."]}}